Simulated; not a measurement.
{"formula": "Sc2Fe2Co15", "space_group": "R-3m", "property": "plasma frequency and Fermi velocity", "method": {"name": "r²SCAN", "program": "The DFT code and BoltzTraP2 26.3.1", "known_error": "In our tests on 28 metals, its plasma frequencies missed the measured ones by 13% in the median and were mostly too high, most of all in the magnets Fe and FeSn, at 1.7 and 2.6 times the measured."}, "notes": ["BoltzTraP2 interpolated the bands from 5253 irreducible k-points. The sums over the Fermi surface are at 300 K, without spin–orbit coupling. The plasma frequency is Drude's, unscreened. All electrons are taken to have one mean free path λ, which isn't calculated. Correlations that make electrons heavier are left out.", "These are the figures of the magnetic order that is given, and can change much with that order.", "The remaining notes are on the crystal's structure and ground state.", "r²SCAN puts the magnetic metals Cr, Fe and Co too low in energy beside many of their compounds, so one that has been made can seem unstable, most of all where that element is among its competing phases.", "r²SCAN can give a metal moments that are too large, or that the real one lacks, and can choose the wrong order."], "values": {"plasma_frequency_eV": 4.16, "rms_fermi_velocity_1e5_m_per_s": 3.53, "resistivity_times_mean_free_path_1e-16_ohm_m2": 14.5, "lowest_plasma_frequency_eV": 4.14, "highest_plasma_frequency_eV": 4.21, "resistivity_times_mean_free_path_along_best_axis_1e-16_ohm_m2": 14.3, "resistivity_times_mean_free_path_along_worst_axis_1e-16_ohm_m2": 14.7, "spin_polarisation_of_current_percent": 80}, "structure": {"cell": {"a": 8.185, "c": 11.98}, "sites": [["Sc", "6c", 0, 0, 0.3479], ["Fe", "6c", 0, 0, 0.0994], ["Co", "9d", 0.5, 0, 0.5], ["Co", "18f", 0.2914, 0, 0], ["Co", "18h", 0.164, 0.836, 0.4835]], "relaxed_in": "r²SCAN", "starting_structure": "a calculated one from the Alexandria database"}, "ground_state": {"method": "r²SCAN", "program": "dft", "energy_above_hull_meV_per_atom": 40, "magnetic_order": "ferromagnetic"}, "notes_on_the_results": {"notes": ["The plasma frequency is 4.14 eV in the ab plane and 4.21 along c, with a root mean square of 4.16.", "The resistivity times λ is 14.3 × 10⁻¹⁶ Ω m² in the ab plane and 14.7 along c, with a harmonic mean of 14.5.", "The mean plasma frequency is 3.95 eV for the majority spin and 1.31 eV for the minority spin, which add in squares. In these sums the two spins have 0.15 and 0.50 states per eV and atom, with root-mean-square velocities of 7.00 and 1.26 × 10⁵ m/s. With one relaxation time, the current's spin polarisation is 80%, in favour of the majority spin."]}, "run_times": {"this_property": ["r²SCAN single point with band energies, 51 runs (19 atoms, 500 k-points, spin-polarised): from 34 s (bands at 100 k-points) to 3.3 min (bands at 219 k-points) on 16 vCPUs, summing to 61 min.", "BoltzTraP2, band interpolation and Boltzmann transport, 5 runs (19 atoms): from 20 s (22 bands, 50 irreducible k-points) to 95 s (23 bands, 2,128 irreducible k-points) on 4 vCPUs (AMD EPYC), summing to 3.4 min.", "BoltzTraP2, band interpolation and Boltzmann transport (19 atoms, 24 bands, 5,253 irreducible k-points): 2.9 min on 32 vCPUs (AMD EPYC).", "Together these used 18 vCPU-hours."]}}